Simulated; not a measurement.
{"formula": "In3SI7", "space_group": "P3m1", "property": "relaxed structure and formation energy", "method": {"name": "r²SCAN+rVV10", "program": "dft", "known_error": "On layered crystals in our tests, it missed measured formation enthalpies by 0.08 eV per atom and volumes by 1.9% on average. Its competing phases and elements may have used any of our builds. Put on one zero, their energies agreed within 0.13 meV per atom in nine of ten, but about one magnetic run in fifty ended in another state."}, "notes": ["A learned potential took the relaxation's first steps, and DFT finished it. No distortion of lower symmetry was looked for, except any that an order of spins or orbitals brings, so the crystal may be unstable against one.", "The values with spin–orbit coupling rest on a further run, with no atom moved. All the others leave it out.", "The hull is built from a list of measured and predicted phases of these elements, in the same method. Most of those were relaxed by a learned potential and then loosely by DFT, which in a few left the potential's cell as it was.", "A label such as I1 counts that element's sites, in the structure's order.", "The formation energy is relative to fcc In, orthorhombic S₈ and solid I₂.", "Our list of phases has no other structure of this formula, so none was compared.", "The gap of a halide in r²SCAN+rVV10 is typically 25 to 35% too narrow, by our tests.", "With spin–orbit coupling a gap in r²SCAN+rVV10 is usually too narrow, so it needn't be nearer the real one than the gap without."], "values": {"formation_energy_eV_per_atom": -0.617, "energy_above_hull_meV_per_atom": 21, "cohesive_energy_eV_per_atom": 2.54, "band_gap_eV": 1.52, "gap_is_direct": false, "least_direct_gap_eV": 1.56, "density_g_per_cm3": 5.34, "volume_Å3_per_atom": 35.73, "magnetic_order": "none", "formation_energy_with_spin_orbit_eV_per_atom": -0.609, "band_gap_with_spin_orbit_eV": 1.28, "least_direct_gap_with_spin_orbit_eV": 1.28, "dimensions_of_bonding": 2, "is_polar": true, "nearest_neighbours_Å": {"In–S": 2.57, "In–I": 2.93}, "neighbours": {"In": "1 S at 2.57 Å and 5 I (2 at 2.93, 2 at 2.94 and 1 at 3.07 Å) [InSI₅ octahedron, angles 86 to 96°]", "S": "3 In at 2.57 Å", "I1": "3 In at 3.07 Å", "I2": "2 In at 2.94 Å (97° apart)", "I3": "2 In at 2.93 Å (81° apart)"}, "shortest_distances_of_other_pairs_Å": {"In–In": 3.8}, "lowest_mixture_of_other_formulas": [{"formula": "InI3", "space_group": "C2/m", "share_of_atoms": 0.849, "formation_energy_eV_per_atom": -0.614, "structure_is_by_analogy": true}, {"formula": "In2S3", "space_group": "I4_1/amd", "share_of_atoms": 0.151, "formation_energy_eV_per_atom": -0.772, "structure_is_from": "the Materials Project"}], "energy_above_that_mixture_meV_per_atom": 21}, "structure": {"cell": {"a": 8.185, "c": 6.774}, "sites": [["In", "3d", 0.1549, 0.8451, 0], ["S", "1a", 0, 0, 0.1958], ["I", "1b", "1/3", "2/3", 0.7444], ["I", "3d", 0.5009, 0.4991, 0.2376], ["I", "3d", 0.8328, 0.1672, 0.7298]], "relaxed_in": "r²SCAN+rVV10", "before_relaxation": {"source": "a calculated one from the Alexandria database", "space_group": "P3m1", "cell": {"a": 8.318, "c": 7.413}, "sites": [["In", "3d", 0.1548, 0.8452, 0], ["S", "1a", 0, 0, 0.1787], ["I", "1b", "1/3", "2/3", 0.7615], ["I", "3d", 0.4991, 0.5009, 0.2197], ["I", "3d", 0.8333, 0.1667, 0.7517]]}}, "notes_on_the_results": {"notes": ["Through its 1 S and 5 I, In shares edges with 4 In.", "The strongest bonds, judged by their lengths, form layers, and the shortest contact between those is I–I at 4.08 Å.", "No moments survive from a start with parallel spins.", "The band gap is indirect, from a point near k = (0, 0.27, 0.06) to A. The least direct gap lies at A. Here k is in the reciprocal axes of the conventional cell."]}, "run_times": {"relaxation_and_ground_state": ["The learned potential PET-MAD, first guess at the structure, which DFT may not use (11 atoms): 14 s on 4 vCPUs (AMD EPYC).", "r²SCAN+rVV10 single point, 2 runs (11 atoms): 12 s (18 k-points) and 37 s (36 k-points, spin-polarised) on 4 vCPUs (Intel Xeon).", "r²SCAN+rVV10 relaxation (11 atoms, 36 k-points, 6 steps): 48 s on 4 vCPUs (Intel Xeon).", "r²SCAN+rVV10 relaxation (11 atoms, 150 k-points, 2 steps): 16 s on 16 vCPUs (Intel Xeon).", "r²SCAN+rVV10 single point with band energies (11 atoms, 36 k-points, bands at 50 k-points): 14 s on 16 vCPUs (Intel Xeon).", "r²SCAN+rVV10 single point with band energies, 3 runs (11 atoms, 36 k-points): from 23 s (bands at 6 k-points) to 38 s (bands at 25 k-points) on 4 vCPUs (Intel Xeon), summing to 89 s.", "r²SCAN+rVV10+SOC single point with band energies, 2 runs (11 atoms, 18 k-points): 19 s (bands at 9 k-points) and 25 s (with a search for the band edges over many further k-points) on 16 vCPUs (Intel Xeon).", "Together these used 33 vCPU-minutes."]}}